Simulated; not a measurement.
{"formula": "BaCuGa3", "space_group": "I4mm", "property": "relaxed structure and formation energy", "method": {"name": "r²SCAN", "program": "dft", "known_error": "On alloys and other crystals with few anions or none in our tests, it missed measured formation enthalpies by 0.05 eV per atom and volumes by 1.5% on average. Its competing phases and elements may have used any of our builds. Put on one zero, their energies agreed within 0.13 meV per atom in nine of ten, but about one magnetic run in fifty ended in another state."}, "notes": ["A learned potential took the relaxation's first steps, and DFT finished it. No distortion of lower symmetry was looked for, except any that an order of spins or orbitals brings, so the crystal may be unstable against one.", "The hull is built from a list of measured and predicted phases of these elements, in the same method. Most of those were relaxed by a learned potential and then loosely by DFT, which in a few left the potential's cell as it was.", "In our tests the cohesive energies of 22 transition metals missed by 0.4 eV per atom on average, and a compound carries its elements' errors in proportion.", "The states at the Fermi level are averaged over about 0.1 eV.", "A label such as Ga1 counts that element's sites, in the structure's order.", "The formation energy is relative to bcc Ba, fcc Cu and α-Ga."], "structure": {"cell": {"a": 4.407, "c": 10.955}, "sites": [["Ba", "2a", 0, 0, 0], ["Cu", "2a", 0, 0, 0.3703], ["Ga", "2a", 0, 0, 0.612], ["Ga", "4b", 0, 0.5, 0.2551]], "relaxed_in": "r²SCAN", "before_relaxation": {"source": "a guess, made by putting other elements into a known structure and scaling its cell", "space_group": "I4mm", "cell": {"a": 4.505, "c": 10.821}, "sites": [["Ba", "2a", 0, 0, 0], ["Cu", "2a", 0, 0, 0.3711], ["Ga", "2a", 0, 0, 0.6126], ["Ga", "4b", 0, 0.5, 0.2461]]}}, "values": {"formation_energy_eV_per_atom": -0.388, "energy_above_hull_meV_per_atom": 46, "cohesive_energy_eV_per_atom": 3.28, "band_gap_eV": 0.0, "states_at_fermi_level_per_eV_per_atom": 0.4, "unenhanced_sommerfeld_coefficient_mJ_per_K2_per_mol_of_atoms": 0.93, "density_g_per_cm3": 6.4, "volume_Å3_per_atom": 21.28, "magnetic_order": "none", "dimensions_of_bonding": 3, "is_polar": true, "nearest_neighbours_Å": {"Cu–Ga": 2.54, "Ba–Ga": 3.35}, "neighbours": {"Ba": "12 Ga (4 at 3.35, 4 at 3.47 and 4 at 3.56 Å) and 4 Cu at 3.43 Å", "Cu": "5 Ga (4 at 2.54 and 1 at 2.65 Å) and 4 Ba at 3.43 Å", "Ga1": "1 Cu at 2.65 Å, 4 Ga at 2.70 Å and 4 Ba at 3.35 Å", "Ga2": "2 Cu at 2.54 Å, 6 Ga (2 at 2.70 and 4 at 3.12 Å) and 4 Ba (2 at 3.47 and 2 at 3.56 Å) [distorted cuboctahedron]"}, "lowest_mixture_of_other_formulas": [{"formula": "BaCu2Ga3", "space_group": "Cmcm", "share_of_atoms": 0.6, "formation_energy_eV_per_atom": -0.367, "structure_is_from": "OQMD"}, {"formula": "BaGa4", "space_group": "I4/mmm", "share_of_atoms": 0.25, "formation_energy_eV_per_atom": -0.509, "structure_is_from": "the Materials Project"}, {"formula": "BaGa2", "space_group": "P6/mmm", "share_of_atoms": 0.15, "formation_energy_eV_per_atom": -0.577, "structure_is_from": "the Materials Project"}], "energy_above_that_mixture_meV_per_atom": 46}, "notes_on_the_results": {"notes": ["Another structure of this formula, one from Alexandria in space group Cmcm, lies 3 meV per atom below the crystal, which counts as a tie, and has nearly the same volume.", "No moments survive from a start with parallel spins."]}, "run_times": {"relaxation_and_ground_state": ["The learned potential PET-MAD, first guess at the structure, which DFT may not use (5 atoms): 8 s on 4 vCPUs (AMD EPYC).", "r²SCAN single point, 4 runs (5 atoms): from 10 s (75 k-points, spin-polarised) to 16 s (864 k-points) on 4 vCPUs (Intel Xeon), summing to 50 s.", "r²SCAN relaxation, 2 runs (5 atoms, 5 steps): 19 s (400 k-points) and 30 s (864 k-points) on 4 vCPUs (Intel Xeon).", "r²SCAN single point with band energies (5 atoms, 400 k-points, bands at 184 k-points): 31 s on 4 vCPUs (Intel Xeon).", "Together these used 9.2 vCPU-minutes."]}}